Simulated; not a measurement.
{"formula": "Ba2HBr2F", "space_group": "P-4m2", "property": "effective masses", "method": {"name": "r²SCAN+rVV10 without spin–orbit coupling or phonons, as the bare bands' conductivity masses, averaged over each edge's carriers at 300 K", "program": "Our DFT code and BoltzTraP2 26.3.1", "known_error": "We have no test on bands as narrow as its holes', whose masses depend strongly on the functional, and whose real carriers often hop as small polarons, while in our tests the electrons' masses of 12 semiconductors were 8% off HSE06's."}, "notes": ["A carrier's mass is the harmonic mean over directions.", "The distance to the next band is the least at one k-point, among the states within 0.1 eV of the edge.", "The remaining notes are on the crystal's structure and ground state.", "The gap of a halide in r²SCAN+rVV10 is typically 25 to 35% too narrow, by our tests."], "values": {"electron_mass_mₑ": 0.56, "electron_masses_by_direction_mₑ": {"in the ab plane": 0.45, "along c": 1.0}, "electron_density_of_states_mass_mₑ": 0.58, "effective_density_of_conduction_states_at_300_K_per_cm3": 1.1e+19, "conduction_bottom_at": "Z", "distance_to_the_next_conduction_band_eV": 0.87, "hole_mass_mₑ": 3.1, "hole_masses_by_direction_mₑ": {"in the ab plane": 8.5, "along c": 1.4}, "hole_density_of_states_mass_mₑ": 4.4, "effective_density_of_valence_states_at_300_K_per_cm3": 2.3e+20, "valence_top_at": "Z", "distance_to_the_next_valence_band_eV": 0.98}, "structure": {"cell": {"a": 4.508, "c": 7.333}, "sites": [["Ba", "2g", 0, 0.5, 0.1921], ["H", "1a", 0, 0, 0], ["Br", "2g", 0, 0.5, 0.6541], ["F", "1b", 0.5, 0.5, 0]], "relaxed_in": "r²SCAN+rVV10", "starting_structure": "a calculated one from the Open Quantum Materials Database"}, "ground_state": {"method": "r²SCAN+rVV10", "program": "our DFT code", "energy_above_hull_meV_per_atom": 0, "magnetic_order": "none"}, "repeats": [{"of": "a calculation of effective masses", "report": ["Carrier masses, on the structure that our DFT code relaxed, by BoltzTraP2 on VASP's bands in r²SCAN+rVV10 without spin–orbit coupling, whose gap is 4.23 eV. They are averaged over the carriers in all of a band edge's valleys at 300 K, with one relaxation time.", "Electrons, whose edge lies at Z: 0.45 mₑ in the ab plane and 1.01 along c, with a harmonic mean of 0.56. Their density-of-states mass, with all bands and valleys, is 0.57 mₑ. At the edge's own wavevector, the next band lies 1.36 eV higher. Among the states within 0.1 eV of the edge, that vertical distance falls to about 0.87 eV.", "Holes, whose edge lies at Z: 8.50 mₑ in the ab plane and 1.40 along c, with a harmonic mean of 3.16. Their density-of-states mass, with all bands and valleys, is 4.44 mₑ. At the edge's own wavevector, the next band lies 1.08 eV lower. Among the states within 0.1 eV of the edge, that vertical distance falls to about 0.98 eV.", "Each run chooses its own uniform k-mesh, which here has 384 points, so part of any difference from another run may be the mesh's."], "run_times": {"this_calculation": ["BoltzTraP2, band interpolation and Boltzmann transport (6 atoms, 3 bands, 270 irreducible k-points): 3 s on 4 vCPUs (AMD EPYC)."]}}], "run_times": {"this_property": ["Our DFT code, r²SCAN+rVV10 single point with band energies, 2 runs (6 atoms, 64 k-points): 11 s (bands at 50 k-points) and 19 s (bands at 75 k-points) on 4 vCPUs.", "Our DFT code, r²SCAN+rVV10 single point with band energies, 3 runs (6 atoms, 64 k-points): from 4 s (bands at 181 k-points) to 7 s (bands at 320 k-points) on 16 vCPUs, summing to 16 s.", "BoltzTraP2, band interpolation and Boltzmann transport (6 atoms, 3 bands, 270 irreducible k-points): 4 s on 4 vCPUs (AMD EPYC).", "Together these used 6.5 vCPU-minutes."]}}